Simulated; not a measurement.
{"formula": "Zr2Fe15Al2", "space_group": "R-3m", "property": "magnetic ground state among collinear orders", "method": {"name": "r²SCAN", "program": "dft", "known_error": "On metals of V to Ni other than oxides and halides in our tests, it told rightly whether a magnet has a net moment or is an antiferromagnet in 82 of 96, made strong magnets' net moments 14% too large on average, and gave moments to 13 of 22 that have no magnetic order. Its competing phases and elements may have used any of our builds. Put on one zero, their energies agreed within 0.13 meV per atom in nine of ten, but about one magnetic run in fifty ended in another state."}, "notes": ["The moments are spins alone, and a site's is that within a sphere whose radius is about 0.4 of its atom's shortest bond.", "A label such as Fe1 counts that element's sites, in the structure's order.", "Moments that are too large can reverse the polarisation's sign, as they do in iron.", "r²SCAN puts the magnetic metals Cr, Fe and Co too low in energy beside many of their compounds, so one that has been made can seem unstable, most of all where that element is among its competing phases.", "In our tests r²SCAN made most magnetic metals' net moments too large, a few by over half. A weak moment can be several times too large, and even a large one may not be real."], "caution": "Some of these results are doubtful; see the notes after them.", "values": {"magnetic_order": "ferrimagnetic", "kind_of_order_is_decided_in_this_method": true, "net_moment_μB_per_formula_unit": 35.2, "magnetisation_T": 1.62, "site_moments_μB": {"Zr": -0.65, "Fe1": 2.46, "Fe2": 2.75, "Fe3": 2.64, "Al": -0.11}, "spin_polarisation_at_fermi_level_percent": -38, "list_of_orders": [{"order": "parallel spins on Fe1, Fe2 and Fe3 with Zr opposed", "energy_meV_per_magnetic_atom": 0}, {"order": "spins opposed in none of the Fe3–Fe3 pairs at 2.41 Å, half of the Fe1–Fe2 pairs at 2.44 Å, none of the Fe1–Fe3 pairs at 2.44 Å and none of the Fe2–Fe2 pairs at 2.58 Å", "energy_meV_per_magnetic_atom": 158}, {"order": "spins opposed in none of the Fe3–Fe3 pairs at 2.41 Å, half of the Fe1–Fe2 pairs at 2.44 Å, none of the Fe1–Fe3 pairs at 2.44 Å and all of the Fe2–Fe2 pairs at 2.58 Å", "energy_meV_per_magnetic_atom": 206}, {"order": "spins opposed in all of the Fe3–Fe3 pairs at 2.41 Å, half of the Fe1–Fe2 pairs at 2.44 Å, half of the Fe1–Fe3 pairs at 2.44 Å and none of the Fe2–Fe2 pairs at 2.58 Å", "energy_meV_per_magnetic_atom": 248}]}, "structure": {"cell": {"a": 8.419, "c": 12.387}, "sites": [["Zr", "6c", 0, 0, 0.3498], ["Fe", "9d", 0.5, 0, 0.5], ["Fe", "18f", 0.3066, 0, 0], ["Fe", "18h", 0.1651, 0.8349, 0.4922], ["Al", "6c", 0, 0, 0.105]], "relaxed_in": "r²SCAN", "starting_structure": "a calculated one from the Alexandria database"}, "ground_state": {"method": "r²SCAN", "program": "dft", "energy_above_hull_meV_per_atom": 94}, "notes_on_the_results": {"notes": ["By their coarse meshes of k-points, the list's energies can be several meV off.", "The polarisation is averaged over about 0.1 eV, and is negative since it favours the minority spin.", "This is the lowest state found from 13 collinear starts. The list's distances and energies, per Fe, are from rougher runs with fewer k-points, on the structure relaxed from parallel spins. With the two compared states relaxed and with the full k-points, the best other state whose large spins aren't parallel lies 130 meV per Fe higher. The list leaves out further states, from +272 up."]}}